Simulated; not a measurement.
{"material": "amorphous Al₇₅Si₂₅ oxynitride with 11% N", "family": "silicate glasses and oxynitrides", "design": {"base": "Al", "second": "Si", "second_percent": 25, "third": null, "third_percent": 0, "fourth": null, "fourth_percent": 0, "nitrogen": 11}, "nominal_atomic_percent": {"Al": 29.52, "N": 6.67, "O": 53.96, "Si": 9.84}, "method": "One cell of this glass, which learned potentials quenched from the melt and DFT then relaxed. One cell's values scatter about the glass's. Springs kept the hot anions from pairing. So fast a quench leaves more disorder than a real glass has, and the composition may really crystallise or unmix. VASP then calculated the cells in r²SCAN+rVV10 at one k-point, without spin. A cell counts as relaxed if no force is over 0.15 eV/Å. A learned potential proposes how the ions follow a strain or a field, and directions in which it slides are pinned. That can leave one cell's modulus a fifth too high. The moduli are Voigt's averages, an upper bound. Neighbours are counted within 1.32 times the cation's usual distance to its three nearest anions, and their means are over the cations. The mean bond length averages each kind of bond's median. The formation energy is from the elements' crystals and molecules, whose runs had their own cutoff and k-meshes, with no correction. The electrons' responses are plain r²SCAN's. The spectrum is of independent electrons on a finer mesh, with the empty bands raised by HSE06's shift. Tauc's line is fitted where α is 30,000 to 200,000 per cm, and no gap is given where it ends well below the cells' lowest transitions. The index is at 633 nm, from ε∞ in a finite field, with that spectrum's dispersion.", "check_against_measurements": {"summary": "Against measurements on dense films and bulk glasses of oxides and oxynitrides, this method's mean error, and its root-mean-square error in a change, were: density 1% low and 5% (45 cases); Young's modulus 18% low and 21% (29 cases); index 1% high and 3% (34 cases); dielectric constant κ 3% low and 37% (76 cases); Tauc gap 13% low and 23% (31 cases, and 1 with no value). Over amorphous materials of all sorts, they were 1% high and 2% for 50 bond lengths, and 1% high and 13% for 53 coordination numbers. No formation energy or thermal conductivity was compared.", "properties": {"density": {"bar": "met", "least_change_taken_as_resolved": "12%"}, "Young's modulus": {"bar": "missed, with an error in a change of 21% (23% among films), against a bar of 11% and 64% for predicting no change", "least_change_taken_as_resolved": "26%"}, "refractive index": {"bar": "missed, with an error in a change of 4.1% among films, against a bar of 3.5% and 19% for predicting no change", "least_change_taken_as_resolved": "7%"}, "dielectric constant κ": {"bar": "missed, with an error in a change of 37% (45% among films), against a bar of 15% and 90% for predicting no change", "least_change_taken_as_resolved": "57%"}, "Tauc gap": {"bar": "missed, with an error in a change of 23%, against a bar of 9% and 39% for predicting no change", "least_change_taken_as_resolved": "26%"}, "mean bond length": {"bar": "missed, with an error in a change of 2.7% among films, against a bar of 2% and 22% for predicting no change", "least_change_taken_as_resolved": "4%"}, "mean coordination number": {"bar": "missed, with an error in a change of 13% (15% among films), against a bar of 10% and 69% for predicting no change", "least_change_taken_as_resolved": "17%"}}}, "atoms_in_the_cell": {"Al": 31, "N": 7, "O": 56, "Si": 10}, "density_g_per_cm3": 3.034, "youngs_modulus_gpa": 148.908, "mean_coordination": 4.39, "mean_bond_length_angstrom": 1.787, "formation_energy_ev_per_atom": -2.904, "static_dielectric_constant": 7.793, "refractive_index": 1.692, "tauc_gap_ev": 5.669, "bulk_modulus_gpa": 113.239, "shear_modulus_gpa": 58.129, "electronic_dielectric_constant": 2.817, "hse06_gap_between_levels_at_gamma_ev": 4.987, "failures": [], "structure_from_the_learned_potential": {"cubic_cell_side_angstrom": 10.5, "positions_angstrom": {"Al": [[6.319, 9.468, 2.717], [1.602, 1.679, 4.983], [4.805, 0.503, 4.921], [8.666, 0.204, 8.617], [2.568, 5.906, 2.301], [0.204, 2.746, 2.456], [3.608, 5.142, 4.989], [5.715, 1.689, 2.147], [9.974, 2.137, 10.117], [5.187, 6.163, 0.207], [4.397, 6.777, 8.269], [8.542, 5.293, 3.02], [3.474, 2.711, 3.278], [1.138, 8.992, 1.453], [8.331, 3.334, 7.919], [0.83, 5.446, 7.439], [1.76, 4.024, 10.359], [9.619, 0.935, 4.352], [7.446, 3.725, 0.466], [3.702, 9.089, 1.161], [5.533, 6.819, 2.867], [8.189, 6.697, 0.786], [9.34, 3.836, 5.116], [7.3, 7.946, 8.582], [8.865, 6.974, 5.881], [10.167, 7.998, 9.16], [1.903, 7.085, 10.204], [8.268, 0.721, 1.518], [4.847, 3.156, 9.607], [3.199, 1.546, 7.691], [2.567, 1.542, 0.603]], "N": [[5.116, 4.295, 5.535], [9.878, 3.989, 7.017], [0.834, 2.622, 0.699], [7.611, 3.013, 5.094], [1.893, 8.124, 5.149], [4.456, 9.631, 10.054], [2.133, 5.336, 6.046]], "O": [[5.902, 7.069, 9.145], [2.292, 10.313, 1.238], [6.952, 8.022, 3.72], [0.044, 6.643, 6.258], [8.988, 0.692, 10.396], [4.893, 8.585, 2.31], [3.537, 10.364, 7.435], [7.309, 2.317, 1.558], [1.224, 6.226, 3.522], [2.614, 0.97, 9.347], [4.47, 2.717, 7.851], [4.012, 7.676, 6.883], [8.624, 3.272, 9.688], [3.115, 4.446, 3.416], [5.726, 1.624, 9.846], [2.48, 7.8, 1.445], [9.73, 3.988, 3.252], [4.435, 5.074, 8.032], [7.033, 9.82, 9.015], [9.48, 8.354, 4.723], [8.76, 5.585, 4.817], [0.301, 9.117, 2.92], [3.295, 3.203, 10.393], [9.57, 9.313, 8.222], [8.246, 0.341, 5.158], [0.647, 0.07, 4.935], [7.72, 7.454, 7.001], [3.6, 6.609, 9.835], [5.864, 1.094, 6.136], [8.956, 7.027, 2.414], [6.758, 3.966, 7.753], [5.86, 4.373, 10.46], [1.335, 3.972, 8.606], [1.674, 2.271, 3.284], [4.328, 5.989, 1.808], [1.797, 2.174, 6.761], [6.519, 6.93, 1.219], [5.354, 2.961, 3.352], [8.546, 7.337, 9.716], [3.952, 1.715, 1.808], [6.474, 0.015, 1.094], [8.075, 1.559, 7.473], [1.672, 5.5, 0.757], [8.212, 9.639, 2.464], [0.727, 6.57, 8.812], [4.289, 9.395, 4.854], [10.371, 2.33, 5.093], [0.256, 8.115, 0.294], [10.418, 1.682, 8.487], [9.59, 1.307, 2.622], [4.205, 6.8, 4.394], [5.869, 0.479, 3.461], [8.385, 4.994, 1.197], [3.419, 1.607, 4.796], [2.109, 8.714, 9.201], [6.694, 5.167, 3.401]], "Si": [[7.385, 1.488, 5.909], [5.272, 4.045, 7.158], [3.636, 8.072, 5.383], [5.879, 0.02, 10.015], [0.655, 9.01, 4.478], [3.155, 9.881, 8.951], [8.544, 8.302, 3.329], [1.3, 6.47, 5.12], [6.272, 3.869, 4.379], [0.555, 2.879, 7.607]]}}, "structure_relaxed_by_dft": {"cubic_cell_side_angstrom": 10.494, "positions_angstrom": {"Al": [[6.321, 9.467, 2.705], [1.608, 1.688, 4.975], [4.806, 0.499, 4.917], [8.678, 0.204, 8.598], [2.569, 5.908, 2.308], [0.213, 2.755, 2.448], [3.602, 5.139, 4.986], [5.712, 1.689, 2.144], [9.974, 2.129, 10.106], [5.189, 6.158, 0.222], [4.392, 6.743, 8.276], [8.546, 5.299, 3.015], [3.476, 2.714, 3.27], [1.123, 8.993, 1.456], [8.33, 3.325, 7.919], [0.821, 5.439, 7.447], [1.761, 4.024, 10.349], [9.623, 0.942, 4.339], [7.442, 3.726, 0.465], [3.695, 9.085, 1.164], [5.538, 6.825, 2.871], [8.191, 6.703, 0.78], [9.334, 3.841, 5.109], [7.273, 7.952, 8.577], [8.854, 6.974, 5.884], [10.158, 7.995, 9.153], [1.892, 7.074, 10.215], [8.269, 0.724, 1.508], [4.844, 3.175, 9.589], [3.186, 1.532, 7.683], [2.566, 1.541, 0.6]], "N": [[5.117, 4.305, 5.533], [9.868, 3.991, 7.014], [0.84, 2.616, 0.692], [7.606, 3.011, 5.085], [1.886, 8.12, 5.166], [4.453, 9.63, 10.049], [2.132, 5.332, 6.057]], "O": [[5.892, 7.058, 9.15], [2.281, 10.31, 1.238], [6.961, 8.027, 3.714], [0.037, 6.635, 6.269], [8.992, 0.679, 10.38], [4.887, 8.586, 2.315], [3.516, 10.341, 7.426], [7.307, 2.316, 1.55], [1.227, 6.229, 3.533], [2.607, 0.966, 9.341], [4.46, 2.694, 7.832], [4.009, 7.642, 6.889], [8.622, 3.258, 9.689], [3.115, 4.447, 3.414], [5.726, 1.636, 9.82], [2.465, 7.799, 1.456], [9.726, 3.989, 3.244], [4.446, 5.032, 8.066], [7.035, 9.816, 9.003], [9.478, 8.35, 4.736], [8.758, 5.587, 4.816], [0.281, 9.1, 2.928], [3.292, 3.199, 10.377], [9.592, 9.311, 8.199], [8.249, 0.341, 5.142], [0.656, 0.079, 4.925], [7.7, 7.461, 6.995], [3.586, 6.588, 9.837], [5.866, 1.088, 6.131], [8.961, 7.028, 2.409], [6.751, 3.939, 7.753], [5.86, 4.374, 10.465], [1.325, 3.964, 8.599], [1.68, 2.28, 3.277], [4.327, 5.998, 1.817], [1.795, 2.169, 6.749], [6.522, 6.935, 1.224], [5.355, 2.967, 3.342], [8.531, 7.342, 9.698], [3.951, 1.715, 1.801], [6.472, 0.021, 1.088], [8.082, 1.554, 7.458], [1.671, 5.491, 0.769], [8.213, 9.645, 2.454], [0.719, 6.56, 8.823], [4.287, 9.388, 4.867], [10.369, 2.339, 5.084], [0.238, 8.109, 0.301], [10.409, 1.669, 8.474], [9.591, 1.316, 2.609], [4.194, 6.798, 4.393], [5.868, 0.481, 3.46], [8.38, 5.0, 1.191], [3.424, 1.605, 4.787], [2.103, 8.7, 9.219], [6.698, 5.179, 3.404]], "Si": [[7.385, 1.489, 5.897], [5.267, 4.019, 7.148], [3.63, 8.064, 5.392], [5.875, 0.03, 10.002], [0.652, 9.006, 4.491], [3.148, 9.867, 8.951], [8.562, 8.311, 3.321], [1.295, 6.462, 5.134], [6.274, 3.874, 4.375], [0.548, 2.872, 7.59]]}}, "run_times": ["melt and quench on the learned potential PET-MAD-S 1.6 (with VASP's single points, to correct its pressure), 6 runs (99 to 104 atoms): 6,031 to 8,947 s each on 4 vCPUs (AMD EPYC).", "r²SCAN+rVV10 relaxation in VASP, 6 runs (99 to 104 atoms): 223 to 362 s each on 16 vCPUs (AMD EPYC, Intel Xeon).", "r²SCAN response to a field in VASP, 4 runs (99 to 104 atoms): 355 to 1,108 s each on 16 vCPUs (AMD EPYC, Intel Xeon).", "r²SCAN+rVV10 force constants in VASP, 4 runs (99 to 104 atoms): 479 to 690 s each on 16 vCPUs (AMD EPYC).", "r²SCAN+rVV10 elastic constants in VASP, 6 runs (99 to 104 atoms): 486 to 830 s each on 16 vCPUs (AMD EPYC, Intel Xeon).", "HSE06 levels in VASP, 4 runs (99 to 104 atoms): 98 to 134 s each on 16 vCPUs (AMD EPYC).", "r²SCAN optical spectrum in VASP, 4 runs (99 to 104 atoms): 293 to 528 s each on 16 vCPUs (AMD EPYC, Intel Xeon)."]}